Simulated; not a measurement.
{"formula": "C10H8Br2CdI2N2", "space_group": "P2_1/c", "property": "Bader charges", "method": {"name": "r²SCAN+rVV10, with Bader's analysis of the density", "program": "our DFT code", "known_error": "In our tests on over 100 crystals, our DFT code's and VASP's mean charges of an element differed by 0.01 e in the median, and by about 0.3 e at most, in perchlorates, where our DFT code's match a calculation with all the electrons."}, "notes": ["Sites are numbered by element in the order of the structure's list, and are given only where an element's atoms differ by 0.05 e or more.", "A Bader charge is not an oxidation state: in a salt it's usually smaller, and in an alloy it also counts how the atoms share the space.", "Our own script averages the atoms' charges, and gives any maximum of the density on a bond between two like atoms of a non-metal or metalloid to those atoms.", "The values leave out spin–orbit coupling.", "The remaining notes are on the crystal's structure and ground state.", "The gap in r²SCAN+rVV10 is typically 20 to 30% too narrow, by our tests."], "caution": "The crystal's structure or ground state is in some doubt; see the notes after the results.", "structure": {"cell": {"a": 4.127, "b": 15.089, "c": 12.101, "beta": 88.1}, "sites": [["N", "4e", 0.0057, 0.1566, 0.9531], ["H", "4e", -0.0246, 0.0941, 0.3781], ["H", "4e", 0.2333, 0.709, 0.25], ["H", "4e", 0.2, 0.632, 0.6968], ["H", "4e", 0.2153, 0.1939, 0.0989], ["Cd", "2a", 0, 0, 0], ["C", "4e", -0.0147, 0.1639, 0.3986], ["C", "4e", 0.1295, 0.728, 0.1724], ["C", "4e", 0.1132, 0.6834, 0.6428], ["C", "4e", 0.118, 0.2177, 0.0222], ["C", "4e", 0.1137, 0.1927, 0.4968], ["I", "4e", 0.5044, 0.534, 0.3283], ["Br", "4e", 0.2832, 0.1108, 0.5985]], "relaxed_in": "r²SCAN+rVV10", "starting_structure": "a measured one from the Crystallography Open Database"}, "values": {"mean_charges_e": {"N": -1.33, "H": 0.1, "Cd": 1.03, "C": 0.2, "I": -0.53, "Br": -0.06}, "charges_of_unlike_sites_e": {"C1": 0.01, "C2": -0.01, "C3": 0.53, "C4": 0.58, "C5": -0.1}, "mean_basin_volumes_Å3": {"N": 14.4, "H": 6.4, "Cd": 17.4, "C": 11.0, "I": 45.5, "Br": 38.7}}, "ground_state": {"method": "r²SCAN+rVV10", "program": "our DFT code", "energy_above_hull_meV_per_atom": 305, "magnetic_order": "none"}, "notes_on_the_results": {"notes": ["The remaining notes are on the crystal's structure and ground state.", "Its cell's c ends 7% shorter than in the measured structure from which it began. The calculation leaves out thermal and zero-point expansion."]}, "run_times": {"this_property": ["Our DFT code, r²SCAN+rVV10 single point with Bader charges (50 atoms, 56 k-points): 26 s on 16 vCPUs (AMD EPYC)."]}}